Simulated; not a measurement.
{"title": "On HfF₄(100), one Hf atom takes 2 CH₃ in exchange for the surface's halide", "sort": "ligand exchange", "process": "A model of a step in thermal atomic layer etching. Materials and reagents are varied systematically, so this pair needn't be a known or workable etch.", "surface": "HfF₄(100). The reacting atom is one of the top Hf atoms, chosen for its low coordination. It starts with 6 F as neighbours, of which 1 F is terminal.", "notation": "Each energy is that of its equation's right side less the left, so it's negative where energy is released. What isn't in square brackets is a gas.", "series": [{"series": "On fluorides and fluorinated surfaces, a metal atom takes 2 CH₃ in exchange for the surface's halide", "what_changes": "the surface", "here": "HfF₄(100)"}, {"series": "On surfaces of HfF₄, a metal atom takes 2 CH₃ in exchange for the surface's halide", "what_changes": "the face or the site", "here": "HfF₄(100)"}, {"series": "On HfF₄(100), one Hf atom takes 2 of an anionic ligand in exchange for the surface's halide", "what_changes": "the ligand", "here": "CH₃"}, {"series": "On HfF₄(100), one Hf atom takes one CH₃ after another", "what_changes": "their number", "here": 2}], "method": {"slab": "The slab was cut from the crystal, at r²SCAN+rVV10's lattice, as a stoichiometric and nonpolar one whose ending the learned potential PET-MAD chose. Both its sides were relaxed in r²SCAN+rVV10 before its lowest atoms were held. For this record DFT relaxed all but the 54 held atoms of the slab's 160 (Hf₃₂F₁₂₈), in a periodic cell of 12.51 by 12.51 Å at 104° (1.52 nm²) that is 32.5 Å high.", "dft": "Plane-wave PAW DFT in our DFT code, with a cutoff of 570 eV (around which the plane waves fade out), the Γ point alone, Gaussian smearing of 0.02 eV and a dipole correction. Each gas is one molecule in a box, at the same cutoff. Structures were converged on r²SCAN+rVV10's own forces, to 0.03 eV/Å unless a doubt says otherwise, by our optimiser, in which a learned potential only chooses the next point. Each energy is then a single point with a search for lower electronic states, magnetic ones included. The values in HSE06-D3(BJ), rev-vdW-DF2, RPBE and ωB97M-V are such single points on r²SCAN+rVV10's structures, and not those methods' own minima or saddles. RPBE has no dispersion term, so can put a state that dispersion binds, as it does a large adsorbed molecule, far too high.", "search": "Each changed surface was searched with the potential PET-MAD-S 1.6, learned from r²SCAN without spin, with D3(BJ) added, in 144 to 528 relaxations from random starts, short hot dynamics, ligands placed anew and hops of anions. Only forms in which every ligand is whole and bonded to the reacting atom, and no other metal atom has moved by over 1.6 Å, were counted. Those counts include a deeper search, from new starts and with more moves of anions, for the surface with 2 CH₃ on its Hf atom and 2 F fewer and the surface without its Hf atom and 4 F. The vacancy was also searched without the limit on moves, which gained 0.1 eV at most. Molecules' shapes and spins were searched with the learned potential OrbMol-v2. DFT relaxed the lowest one or few of each, and its own lowest is given. A lower form may exist.", "crystal": "The bulk crystal is HfF₄ in the space group C2/c, relaxed in r²SCAN+rVV10, with a 3×3×4 mesh of k-points."}, "known_errors": ["This sort missed our check against the temperatures at which chlorosilanes and TiCl₄ begin to etch fluoride powders, which tests only an order. Over 17 cases, the energy of an atom's whole removal from one flat face in r²SCAN+rVV10 put 28 of 38 like pairs (74%) in the measured order, where the mark was 75% and chance gives 50%. Those cases rest on seven slabs, and no other ligand or sort of surface was tested.", "A search with twice the effort and another seed led DFT to a form of one of the changed surfaces over 0.1 eV lower in 11 of 46 repeated cases (by up to 1.33 eV). Those repeats were made without any deeper search. On halides, slabs with 1.5 to 2.1 times the atoms changed 12 cases' energies by 0.076 eV on average (2.1% of their mean size), and by at most 0.22. VASP, on the same structures and where it found the same total moments, changed 26 cases' energies by 0.035 eV on average (1.3% of their mean size), and by at most 0.18. A finer k-mesh changed 24 cases' energies by 0.007 eV on average (0.2% of their mean size), and by at most 0.08.", "With two or more ligands on the atom, one search alone can miss a far lower form. ", "Molecules and crystals passed our check of the changes between like cases, against measured or tabulated enthalpies, which include the vibrations that these energies lack. r²SCAN+rVV10's mean errors, with their shares of the enthalpies' mean size, were 0.17 eV (5%) for 19 sublimations of halides, 0.10 eV (9%) for 13 gaseous dimers and adducts, 0.31 eV (33%) for 9 gas reactions that each exchange two to four F for Cl (half of it from InF₃ alone) and 0.33 eV (35%) for 4 reactions that form gaseous acetylacetonates. In the first two groups its values mostly lie above the enthalpies. On r²SCAN+rVV10's structures the four shares were 4, 8, 50 and 52% in HSE06-D3(BJ); 11, 10, 39 and 46% in rev-vdW-DF2; 43, 42, 41 and 53% in RPBE; 4, 5, 35 and 24% in ωB97M-V.", "Energies are electronic ones, extrapolated to no smearing, with no zero-point, thermal or entropy terms and no spin–orbit coupling. They hold for this slab and coverage, and the slab's size wasn't varied for this case.", "These are differences between minima. No barrier was calculated, nor any decomposition of the ligands, and each gas is the one written molecule, though some would condense or form larger ones."], "values": [{"quantity": "energy to take up the last ligand from its acid", "definition": "[the surface with 1 CH₃ on its Hf atom and 1 F fewer] + CH₄ → [the surface with 2 CH₃ on its Hf atom and 2 F fewer] + HF", "eV": {"r²SCAN+rVV10": 2.63, "HSE06-D3(BJ)": 2.48, "rev-vdW-DF2": 2.55, "RPBE": 2.7, "ωB97M-V": 2.52}, "agreement": "The 4 methods with dispersion agree on the sign, and span 0.15 eV, or 6% of r²SCAN+rVV10's value. RPBE, without dispersion, has the same sign as r²SCAN+rVV10."}, {"quantity": "energy for the atom to leave with its ligands", "definition": "[the surface with 2 CH₃ on its Hf atom and 2 F fewer] → [the surface without its Hf atom and 4 F] + HfF₂(CH₃)₂", "eV": {"r²SCAN+rVV10": 3.37, "HSE06-D3(BJ)": 3.0, "rev-vdW-DF2": 2.41, "RPBE": 0.27, "ωB97M-V": 3.47}, "agreement": "The 4 methods with dispersion agree on the sign, and span 1.06 eV, or 31% of r²SCAN+rVV10's value. RPBE, without dispersion, has the same sign as r²SCAN+rVV10."}, {"quantity": "energy for the atom to leave as its plain halide", "definition": "[the starting surface] → [the surface without its Hf atom and 4 F] + HfF₄", "eV": {"r²SCAN+rVV10": 3.65, "HSE06-D3(BJ)": 3.23, "rev-vdW-DF2": 2.69, "RPBE": 0.81, "ωB97M-V": 3.69}, "agreement": "The 4 methods with dispersion agree on the sign, and span 1.00 eV, or 27% of r²SCAN+rVV10's value. RPBE, without dispersion, has the same sign as r²SCAN+rVV10."}, {"quantity": "energy of the whole removal from this site", "definition": "[the starting surface] + 2 CH₄ → [the surface without its Hf atom and 4 F] + HfF₂(CH₃)₂ + 2 HF", "eV": {"r²SCAN+rVV10": 8.35, "HSE06-D3(BJ)": 7.67, "rev-vdW-DF2": 7.26, "RPBE": 5.35, "ωB97M-V": 8.24}, "agreement": "The 4 methods with dispersion agree on the sign, and span 1.09 eV, or 13% of r²SCAN+rVV10's value. RPBE, without dispersion, has the same sign as r²SCAN+rVV10."}, {"quantity": "energy of the whole removal from the bulk crystal", "definition": "[one Hf atom's share of the bulk crystal] + 2 CH₄ → HfF₂(CH₃)₂ + 2 HF", "eV": {"r²SCAN+rVV10": 7.43, "HSE06-D3(BJ)": 6.83, "rev-vdW-DF2": 6.55, "RPBE": 5.03, "ωB97M-V": 7.33}, "agreement": "The 4 methods with dispersion agree on the sign, and span 0.88 eV, or 12% of r²SCAN+rVV10's value. RPBE, without dispersion, has the same sign as r²SCAN+rVV10."}, {"quantity": "energy to take up the last ligand from another reagent", "definition": "[the surface with 1 CH₃ on its Hf atom and 1 F fewer] + Al(CH₃)₃ → [the surface with 2 CH₃ on its Hf atom and 2 F fewer] + AlF(CH₃)₂", "eV": {"r²SCAN+rVV10": 0.46, "HSE06-D3(BJ)": 0.44, "rev-vdW-DF2": 0.45, "RPBE": 0.64, "ωB97M-V": 0.4}, "agreement": "The 4 methods with dispersion agree on the sign, and span 0.06 eV, or 13% of r²SCAN+rVV10's value. RPBE, without dispersion, has the same sign as r²SCAN+rVV10."}, {"quantity": "energy of the whole removal from this site by that reagent", "definition": "[the starting surface] + 2 Al(CH₃)₃ → [the surface without its Hf atom and 4 F] + HfF₂(CH₃)₂ + 2 AlF(CH₃)₂", "eV": {"r²SCAN+rVV10": 4.01, "HSE06-D3(BJ)": 3.6, "rev-vdW-DF2": 3.06, "RPBE": 1.23, "ωB97M-V": 4.01}, "agreement": "The 4 methods with dispersion agree on the sign, and span 0.95 eV, or 24% of r²SCAN+rVV10's value. RPBE, without dispersion, has the same sign as r²SCAN+rVV10."}], "notes": ["In the search for the surface with 2 CH₃ on its Hf atom and 2 F fewer, the learned potential met a form 2.18 eV below its own lowest, in which a ligand broke up or bonded to another atom than a metal's, and which DFT didn't calculate. That potential is unreliable where electrons pass to such a metal: it put a hydride on ZrF₄ 2.2 eV lower with its H moved to an F, which in r²SCAN+rVV10 is 2.7 eV higher.", "With 2 CH₃, a form with a ligand on a neighbouring atom may lie lower."], "states": {"about": "All of these are r²SCAN+rVV10's, unless a key names another method. An atom's number is its place in the cell, and a bonded neighbour is any atom within about 1.3 times the sum of the covalent radii. A slab's gap and edges are those of the whole thin slab at its k-points, surface states and underside included, so they aren't the material's own. Where a molecule has no bound empty level, its LUMO is a state of its box. The dipole is the whole cell's, and is positive where its positive end is on top. Numbers differ from state to state. Positions are those of the reacting atom, its ligands and their bonded neighbours, or of the atoms around a vacancy, with the vacuum along +z.", "each": [{"state": "the starting surface", "formula": "Hf₃₂F₁₂₈", "bonded_neighbours_Å": {"Hf30": "F148 1.87, F128 2.01, F134 2.02, F117 2.02, F139 2.04, F109 2.11"}, "bonds_that_tie_it_to_the_surface_Å": {"Hf30": [2.01, 2.02, 2.02, 2.04, 2.11]}, "bader_charges_e": {"Hf30": 2.91}, "gap_eV": {"r²SCAN+rVV10": 6.05, "HSE06-D3(BJ)": 7.61}, "band_edges_from_the_vacuum_eV": {"r²SCAN+rVV10": {"highest_filled": -10.83, "lowest_empty": -4.78}, "HSE06-D3(BJ)": {"highest_filled": -11.99, "lowest_empty": -4.38}}, "dipole_e_Å": 0.0, "positions_Å": "Hf30 4.20 6.51 17.83; F109 5.38 6.00 16.17; F117 4.10 4.52 18.15; F128 5.95 7.34 18.35; F134 3.69 8.34 17.14; F139 2.76 6.08 16.46; F148 3.32 6.80 19.46"}, {"state": "the surface with 1 CH₃ on its Hf atom and 1 F fewer", "formula": "Hf₃₂CH₃F₁₂₇", "other_starts_relaxed_by_dft_lie_higher_by_eV": [0.38, 0.44], "bonded_neighbours_Å": {"Hf30": "F128 2.01, F134 2.01, F117 2.04, F139 2.04, F109 2.17, C160 2.16"}, "bonds_that_tie_it_to_the_surface_Å": {"Hf30": [2.01, 2.01, 2.04, 2.04, 2.17]}, "ligands'_bonds_to_metal_atoms_Å": ["CH₃: C160–Hf30 2.16"], "rise_from_its_starting_place_Å": 0.02, "bader_charges_e": {"Hf30": 2.78, "C160": -0.58, "sum over the ligands": -0.48}, "gap_eV": {"r²SCAN+rVV10": 3.44, "HSE06-D3(BJ)": 4.54}, "dipole_e_Å": 0.18}, {"state": "the surface with 2 CH₃ on its Hf atom and 2 F fewer", "formula": "Hf₃₂C₂H₆F₁₂₆", "other_starts_relaxed_by_dft_lie_higher_by_eV": [0.31, 0.31, 0.39], "bonded_neighbours_Å": {"Hf30": "F146 2.14, F133 2.15, F143 2.19, F127 2.23, F109 2.26, C163 2.17, C159 2.22"}, "bonds_that_tie_it_to_the_surface_Å": {"Hf30": [2.14, 2.15, 2.19, 2.23, 2.26]}, "ligands'_bonds_to_metal_atoms_Å": ["CH₃: C159–Hf30 2.22", "CH₃: C163–Hf30 2.17"], "rise_from_its_starting_place_Å": 0.15, "bader_charges_e": {"Hf30": 2.65, "C159": -0.5, "C163": -0.55, "sum over the ligands": -1.04}, "gap_eV": {"r²SCAN+rVV10": 2.95, "HSE06-D3(BJ)": 4.01}, "band_edges_from_the_vacuum_eV": {"r²SCAN+rVV10": {"highest_filled": -7.45, "lowest_empty": -4.51}, "HSE06-D3(BJ)": {"highest_filled": -8.11, "lowest_empty": -4.1}}, "dipole_e_Å": 0.23, "positions_Å": "Hf30 4.22 6.47 17.98; F109 5.46 6.09 16.13; F127 5.76 8.08 18.15; F133 3.56 8.32 17.09; F143 3.28 4.53 18.37; F146 2.86 5.99 16.40; C159 5.92 5.45 18.96; H160 5.74 4.39 19.19; H161 6.89 5.51 18.46; H162 6.06 5.95 19.93; C163 3.13 7.11 19.75; H164 3.19 6.35 20.54; H165 3.52 8.05 20.17; H166 2.07 7.28 19.55"}, {"state": "CH₄", "formula": "CH₄", "bonded_neighbours_Å": {"H1": "C2 1.09"}, "bader_charges_e": {"H1": -0.01, "C2": 0.02}}, {"state": "HF", "formula": "HF", "bonded_neighbours_Å": {"H1": "F2 0.92"}, "bader_charges_e": {"H1": 0.72, "F2": -0.72}}, {"state": "the surface without its Hf atom and 4 F", "formula": "Hf₃₁F₁₂₄", "other_starts_relaxed_by_dft_lie_higher_by_eV": [0.05, 0.13, 0.31], "bonded_neighbours_Å": {"F136": "Hf30 1.91", "F115": "Hf24 1.88", "Hf21": "F126 1.88, F138 1.89, F108 2.01, F109 2.11, F125 2.13, F112 2.14", "Hf24": "F115 1.88, F140 1.89, F141 2.03, F116 2.07, F121 2.11, F130 2.13", "Hf29": "F143 1.86, F129 2.03, F123 2.05, F128 2.06, F127 2.06, F137 2.08", "Hf22": "F52 2.02, F50 2.03, F112 2.04, F53 2.04, F45 2.08, F118 2.08, F111 2.09", "F126": "Hf21 1.88", "Hf25": "F139 1.88, F131 1.91, F122 2.13, F141 2.14, F117 2.15, F114 2.16, F108 2.20"}, "gap_eV": {"r²SCAN+rVV10": 5.8, "HSE06-D3(BJ)": 7.39}, "dipole_e_Å": -0.1, "positions_Å": "Hf21 -1.84 -3.47 17.81; Hf22 -2.16 -6.42 15.01; Hf24 2.93 2.53 17.92; Hf25 -0.41 0.39 17.89; Hf29 2.57 10.26 16.90; F115 2.97 4.06 19.01; F126 -1.27 -4.56 19.22; F136 2.88 6.15 16.21"}, {"state": "HfF₂(CH₃)₂", "formula": "HfC₂H₆F₂", "bonded_neighbours_Å": {"Hf1": "F2 1.89, F3 1.89, C4 2.18, C8 2.18"}, "bader_charges_e": {"Hf1": 2.5, "F2": -0.71, "F3": -0.71, "C4": -0.55, "C8": -0.55}, "homo_lumo_gap_eV": {"r²SCAN+rVV10": 5.44, "HSE06-D3(BJ)": 6.42}, "positions_Å": "Hf1 7.16 7.90 8.05; F2 6.12 6.64 7.11; F3 6.57 9.69 7.92; C4 7.23 7.33 10.16; H5 6.26 7.44 10.66; H6 7.54 6.29 10.28; H7 7.94 7.96 10.71; C8 9.23 7.78 7.36; H9 9.34 7.98 6.28; H10 9.87 8.50 7.88; H11 9.65 6.79 7.55"}, {"state": "HfF₄", "formula": "HfF₄", "bonded_neighbours_Å": {"Hf1": "F5 1.89, F2 1.89, F4 1.89, F3 1.89"}, "bader_charges_e": {"Hf1": 2.78, "F5": -0.69}}, {"state": "Al(CH₃)₃", "formula": "AlC₃H₉", "bonded_neighbours_Å": {"Al1": "C2 1.95, C10 1.95, C6 1.95"}, "bader_charges_e": {"Al1": 2.35, "C10": -0.75}}, {"state": "AlF(CH₃)₂", "formula": "AlC₂H₆F", "bonded_neighbours_Å": {"Al1": "F2 1.66, C3 1.94, C7 1.94"}, "bader_charges_e": {"Al1": 2.41, "F2": -0.89, "C7": -0.77}}]}, "run_times": ["r²SCAN+rVV10 relaxation in our DFT code, with the learned potential PET-MAD choosing the steps, 16 runs (155 to 166 atoms): 59 to 316 s each on 16 vCPUs (AMD EPYC, Intel Xeon).", "r²SCAN+rVV10 single point in our DFT code, with a search for lower electronic states, 16 runs (155 to 166 atoms): 144 to 379 s each on 16 vCPUs (AMD EPYC, Intel Xeon).", "search for low forms with the learned potential PET-MAD and D3(BJ), 4 runs (155 to 166 atoms): 2,060 to 5,680 s each on 16 vCPUs (AMD EPYC, Intel Xeon).", "search for low forms with the learned potential PET-MAD and D3(BJ), 4 runs (155 to 166 atoms): 2,916 to 3,261 s each on 32 vCPUs (AMD EPYC).", "rev-vdW-DF2 single point in our DFT code, with a search for lower electronic states, 5 runs (155 to 166 atoms): 68 to 406 s each on 16 vCPUs (AMD EPYC, Intel Xeon).", "RPBE single point in our DFT code, with a search for lower electronic states, 5 runs (155 to 166 atoms): 55 to 87 s each on 16 vCPUs (AMD EPYC).", "HSE06-D3(BJ) single point in our DFT code, with a search for lower electronic states, 4 runs (155 to 166 atoms): 25 to 31 s each on one H200.", "ωB97M-V single point in our DFT code, with a search for lower electronic states, 4 runs (155 to 166 atoms): 72 to 97 s each on one H200.", "search for a molecule's low forms with the learned potential OrbMol-v2, 6 runs (2 to 13 atoms): 12 to 18 s each on 8 vCPUs (AMD EPYC, Intel Xeon).", "r²SCAN+rVV10 relaxation of a molecule in our DFT code, with the learned potential OrbMol-v2 choosing the steps, 6 runs (2 to 13 atoms): 12 to 43 s each on 16 vCPUs (AMD EPYC).", "r²SCAN+rVV10 single point of a molecule in our DFT code, with a search for lower electronic states, 6 runs (2 to 13 atoms): 32 to 62 s each on 8 vCPUs (AMD EPYC).", "rev-vdW-DF2 single point of a molecule in our DFT code, with a search for lower electronic states, 6 runs (2 to 13 atoms): 18 to 36 s each on 8 vCPUs (AMD EPYC).", "RPBE single point of a molecule in our DFT code, with a search for lower electronic states, 6 runs (2 to 13 atoms): 9 to 50 s each on 8 vCPUs (AMD EPYC).", "HSE06-D3(BJ) single point of a molecule in our DFT code, with a search for lower electronic states, 4 runs (2 to 13 atoms): 19 to 41 s each on 8 vCPUs (AMD EPYC).", "ωB97M-V single point of a molecule in our DFT code, with a search for lower electronic states, 2 runs (2 to 5 atoms): 66 to 72 s each on 8 vCPUs (AMD EPYC).", "HSE06-D3(BJ) single point in our DFT code, with a search for lower electronic states (155 atoms): 26 s on one H100.", "ωB97M-V single point in our DFT code, with a search for lower electronic states (155 atoms): 77 s on one H100.", "HSE06-D3(BJ) single point of a molecule in our DFT code, with a search for lower electronic states, 2 runs (5 to 11 atoms): 11 to 14 s each on one H200.", "ωB97M-V single point of a molecule in our DFT code, with a search for lower electronic states, 3 runs (10 to 13 atoms): 19 to 22 s each on one H200.", "ωB97M-V single point of a molecule in our DFT code, with a search for lower electronic states (5 atoms): 17 s on one H100.", "a run of our DFT code that needed more memory, 2 runs (10 to 13 atoms): 31 to 49 s each on 8 vCPUs (AMD EPYC).", "r²SCAN+rVV10 single point of the bulk crystal in our DFT code, with a search for lower electronic states (30 atoms): 32 s on 16 vCPUs (AMD EPYC).", "rev-vdW-DF2 single point of the bulk crystal in our DFT code, with a search for lower electronic states (30 atoms): 13 s on 16 vCPUs (AMD EPYC).", "RPBE single point of the bulk crystal in our DFT code, with a search for lower electronic states (30 atoms): 12 s on 16 vCPUs (AMD EPYC).", "HSE06-D3(BJ) single point of the bulk crystal in our DFT code, with a search for lower electronic states (30 atoms): 26 s on one H200.", "ωB97M-V single point of the bulk crystal in our DFT code, with a search for lower electronic states (30 atoms): 43 s on one H200."]}